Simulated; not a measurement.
{"formula": "Ba2CeBe2As4", "space_group": "C2/m", "property": "Bader charges", "method": {"name": "r²SCAN+rVV10, with Bader's analysis of the density", "program": "our DFT code", "known_error": "In our tests on over 100 crystals, our DFT code's and VASP's mean charges of an element differed by 0.01 e in the median, and by about 0.3 e at most, in perchlorates, where our DFT code's match a calculation with all the electrons."}, "notes": ["Sites are numbered by element in the order of the structure's list, and are given only where an element's atoms differ by 0.05 e or more.", "A Bader charge is not an oxidation state: in a salt it's usually smaller, and in an alloy it also counts how the atoms share the space.", "Our own script averages the atoms' charges, and gives any maximum of the density on a bond between two like atoms of a non-metal or metalloid to those atoms.", "The remaining notes are on the crystal's structure and ground state.", "r²SCAN leaves the 4f electron of trivalent Ce at the Fermi level, which can make an insulator a metal. A partly filled 4f shell has several states in r²SCAN, and a calculation can end in one that is up to 0.1 eV per atom above the lowest."], "caution": "The crystal's structure or ground state is in some doubt; see the notes after the results.", "structure": {"cell": {"a": 15.269, "b": 4.102, "c": 7.566, "beta": 110.7}, "sites": [["Ba", "4i", 0.1366, 0, 0.5731], ["Ce", "2a", 0, 0, 0], ["Be", "4i", 0.3253, 0, 0.0216], ["As", "4i", 0.2048, 0, 0.1576], ["As", "4i", 0.4758, 0, 0.2434]], "relaxed_in": "r²SCAN+rVV10", "starting_structure": "a calculated one from the Alexandria database"}, "values": {"mean_charges_e": {"Ba": 1.32, "Ce": 1.63, "Be": 1.52, "As": -1.82}, "charges_of_unlike_sites_e": {"As1": -1.99, "As2": -1.66}, "mean_basin_volumes_Å3": {"Ba": 27.8, "Ce": 19.8, "Be": 3.3, "As": 34.9}}, "ground_state": {"method": "r²SCAN+rVV10", "program": "our DFT code", "energy_above_hull_meV_per_atom": 29, "magnetic_order": "none"}, "notes_on_the_results": {"notes": ["The remaining notes are on the crystal's structure and ground state.", "At its size, the gap in r²SCAN+rVV10 is typically 20 to 40% too narrow, by our tests, and can be under half the real one.", "Its Ce comes out tetravalent, with no moment, which is doubtful in a compound without N, O, F or Cl: in our tests Ce was trivalent in all 30 such compounds that had a gap and a measured structure, though most of their formulas ask for that. So the real crystal, if it exists, may have moments on Ce, and then a narrower gap or none, whatever the method's usual error."]}, "run_times": {"this_property": ["Our DFT code, r²SCAN+rVV10 single point with Bader charges (9 atoms, 200 k-points): 25 s on 16 vCPUs (Intel Xeon)."]}}